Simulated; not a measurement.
{"formula": "Ge", "space_group": "Fd-3m", "property": "the optical frequencies, with the atoms that move in each", "method": {"name": "lattice dynamics at Γ, starting from the crystal as relaxed in r²SCAN", "program": "our DFT code", "run_in": "r²SCAN", "as_run": ["Our DFT code calculated the vibrations at Γ by perturbation theory in r²SCAN, for the relaxed crystal."], "in_general": "The harmonic frequencies at the zone centre of the primitive cell are calculated in the ground state's own method and magnetic order, for a metal or an insulator. They leave out the longitudinal shift, anharmonicity and the rest of the zone, so they can't show that a crystal is stable. Against 15 or more crystals' measurements, r²SCAN's and HSE06's highest frequency was typically 2 or 3% off, more if soft. Our DFT code gives the force constants, or VASP the forces on displaced atoms, from which our own scripts take them. The scripts impose the crystal's symmetry and the acoustic sum rule, and find the modes."}, "notes": ["Our DFT code calculated the vibrations at Γ by perturbation theory in r²SCAN, for the relaxed crystal."], "structure": {"origin_choice": 2, "cell": {"a": 5.673}, "sites": [["Ge", "8a", 0.125, 0.125, 0.125]], "relaxed_in": "r²SCAN", "starting_structure": "a measured one from the Crystallography Open Database"}, "values": {"lowest_optical_vibration_at_Γ_in_cm⁻¹": 297, "highest_vibration_at_Γ_without_the_longitudinal_shift_in_cm⁻¹": 297}, "notes_on_the_results": {"notes": ["Optical vibrations at Γ in cm⁻¹: 297 (×3).", "The root mean square of all the frequencies at Γ, with the three acoustic ones as zero, is 210 cm⁻¹."]}, "run_times": {"this_calculation": ["Our DFT code, r²SCAN DFPT Γ-point phonons with their ground state (2 atoms, 9×9×9 k-mesh): 9 s on 4 vCPUs (Intel Xeon)."]}}